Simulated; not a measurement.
{"formula": "BiSbTe3", "space_group": "P2_1/m", "property": "surface energy and band edges", "of": {"face": "(1 0 0)", "termination": "Te, with SbTe at 1.47 Å beneath it as cut"}, "method": {"name": "r²SCAN+rVV10 on a slab, with HSE06 for the band edges that are marked so", "program": "dft", "known_error": "In our tests on ten faces, ionisation energies were on average 0.4 eV off in HSE06 and 0.8 in r²SCAN, and up to 1.1 and 1.7 too low (MgO), and seven faces' affinities 0.3 and 0.4 eV off on average, and up to 0.9 and 1.2; the surface energy is untested."}, "notes": ["The cut breaks 4.1 Bi–Te (3.33 Å) and 4.1 Sb–Te (2.98 Å) bonds per nm², for the two new faces together.", "The slab is bare and stoichiometric. A learned potential (PET-OMat) chose its cut and starting positions, from which r²SCAN+rVV10 relaxed it, with its middle held. A reconstruction may have been missed.", "The remaining notes are on the crystal's structure and ground state.", "The ground state's two gaps alone don't show whether spin–orbit coupling has inverted the bands.", "Without spin–orbit coupling, the gap in r²SCAN+rVV10 of a compound of Pb, Bi or Po can be far wider than the real one, as it is in PbTe and Bi₂Te₃.", "With spin–orbit coupling a gap in r²SCAN+rVV10 is usually too narrow, unless the bands are inverted, so it needn't be nearer the real one than the gap without."], "caution": "Some of these results are doubtful; see the notes after them.", "values": {"surface_energy_J_per_m2": 0.38, "ionisation_energy_eV": 5.11, "electron_affinity_eV": 4.47, "ionisation_energy_hse06_eV": 5.22, "electron_affinity_hse06_eV": 4.42, "gap_at_face_eV": 0.64, "tensile_surface_stress_averaged_over_directions_N_per_m": 0.0, "outer_atoms_move_out_from_slab_middle_A": {"Te": 0.1}}, "structure": {"cell": {"a": 7.435, "b": 4.305, "c": 11.295, "beta": 100.95}, "sites": [["Bi", "2e", 0.1388, 0.25, 0.1425], ["Sb", "2e", 0.2649, 0.25, 0.5002], ["Te", "2e", 0.5365, 0.25, 0.3373], ["Te", "2e", 0.7418, 0.25, 0.0193], ["Te", "2e", 0.9635, 0.25, 0.6655]], "relaxed_in": "r²SCAN+rVV10", "starting_structure": "a calculated one from the Alexandria database", "slab": {"atoms": 30, "thickness_A": 21.9, "surface_cell": {"a": 4.3, "b": 11.3, "gamma": 90.0}}}, "ground_state": {"method": "r²SCAN+rVV10", "program": "dft", "energy_above_hull_meV_per_atom": 40, "magnetic_order": "none"}, "notes_on_the_results": {"notes": ["The values leave out spin–orbit coupling, which takes the crystal's gap from 0.64 to 0.22 eV, and can move both band edges. If it inverts the bands, the real face may have states that cross the gap.", "Another cut of this face, which the learned potential puts about as low or lower, wasn't calculated to the end or failed a check.", "The remaining notes are on the crystal's structure and ground state.", "Another structure of this formula, one from the Materials Project in space group R3m, lies 34 meV per atom below the crystal."]}, "run_times": {"this_property": ["The learned potential PET-OMat, first guess at the structure, which DFT may not use (10 atoms): 7 s on 4 vCPUs (AMD EPYC).", "The learned potential PET-OMat, screening and relaxations of candidate slabs, 3 runs (at most 128 atoms): from 62 s (1 face) to 3.8 min (14 faces) on 16 vCPUs (AMD EPYC), summing to 6.9 min.", "r²SCAN+rVV10 relaxation in a fixed cell, 6 runs (12 k-points, cell with vacuum): from 35 s (20 atoms, 7 steps) to 1.8 min (50 atoms, 8 steps) on 16 vCPUs (AMD EPYC), summing to 6.0 min.", "r²SCAN+rVV10 single point, 15 runs: from 8 s (10 atoms, 126 k-points) to 2.2 min (60 atoms, 35 k-points, cell with vacuum) on 16 vCPUs (AMD EPYC), summing to 11 min.", "r²SCAN+rVV10 single point, 4 runs: from 19 s (10 atoms, 105 k-points) to 30 s (20 atoms, 8 k-points, cell with vacuum) on 4 vCPUs (AMD EPYC), summing to 96 s.", "r²SCAN+rVV10 single point with band energies, 3 runs (bands at 21 k-points, cell with vacuum): from 45 s (30 atoms, 21 k-points) to 2.0 min (50 atoms, 14 k-points) on 16 vCPUs (AMD EPYC), summing to 3.6 min.", "r²SCAN+rVV10 single point with band energies, 2 runs (10 atoms, bands at 1 k-point): 13 s (50 k-points) and 16 s (70 k-points) on 4 vCPUs (AMD EPYC).", "HSE06 single point with band energies (10 atoms, 50 k-points, bands at 8 k-points): 46 s on 16 vCPUs (AMD EPYC).", "HSE06 single point, 3 runs (cell with vacuum): from 17 min (20 atoms, 8 k-points) to 50 min (30 atoms, 4 k-points) on 16 vCPUs (AMD EPYC), summing to 86 min.", "Together these used 31 vCPU-hours.", "These runs were for 5 cuts of its faces together."]}}